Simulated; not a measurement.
{"title": "Electromigration: the electrons' wind on dissolved Rh as it jumps into a vacancy of Ru", "method": "Plane-wave PAW DFT, at 570 eV with a Fermi–Dirac smearing of 0.1 eV and no spin–orbit coupling, in a cell of 72 sites at the cold lattice. r²SCAN relaxed this named jump's ends, from shaken starts, and its path, by a nudged elastic band of five images, and searched its start and top for lower electronic states. Other routes through the crystal weren't searched here. On a spline through that band, and with no further relaxation, 9 images (half of them by symmetry) gave self-consistent Hamiltonians on 6×6×6 k-points, which the program projected on s, p and d orbitals on 2×2×2. The highest energy is that of a parabola through the top three. The wind is from our own script, and not from that program. It sets each Hamiltonian into the infinite crystal, solves for the scattered waves at the Fermi level (broadened by 0.06 eV) to all orders, fills them as a current would with one relaxation time for all, and sums their work on the atom and its yielding neighbours. Between images it interpolates the Hamiltonians by a cubic, and takes more points of that wherever the force peaks. PBEsol, RPBE and LAK take the same path, scaled to each one's own volume of the crystal, and start from the same spin state. This is a jump in the bulk, whereas atoms in a thin line mostly move along its boundaries and faces. LAK's energies aren't given.", "our tests": "From cells of 64 sites to ones of 108 or 125, r²SCAN's K changed by 1 to 11% for the own atoms of Al, Cu and Mo, by 9 µΩ·cm (over half of a value near zero) for Rh's, and by 40% for Ni in NiAl. From about 100 sites to twice as many, it changed by 7% for that jump and by 4% for one of Al in CuAl2. Twice as many images changed it by 2% or less for Mn in Cu and Nb in Al3Nb, by 3 and 12 µΩ·cm (17% and nearly all, of values near zero) for Ir in IrAl and Rh in RhSi, and by 6 to 48% for Co in Cu, Rh, Ir, W and Co2Si, whose electronic state seems to switch on the way. A band of 11 images changed it by at most 5% in five crooked jumps, and twice the broadening raised Mo's by 11%. On unrelaxed jumps in PBEsol, a rough second route through the program's own linear response gave the force at the top within about 15% in Cu and Al and 35% in Mo. The single relaxation time is untested, and matters most where electrons and holes nearly cancel.", "lab check": "This method missed its lab check. Against 14 firmly measured effective charges times resistivities, nearly all in noble or simple metals, the main method had the wrong sign in 1 (sodium, whose cold cell distorted), and erred by a factor of 1.7 on average, with a wrong sign counted as tenfold. Against 14 less certain ones it had the wrong sign in 4, and the factor was 3.3. In transition metals its sign was wrong in 3 of 4. Most measurements include the direct force, and laboratories differ severalfold. We found none for Ru, Mo, Rh, Ir, W or a compound.", "host": {"formula": "Ru", "structure": "hcp", "space group": "P6_3/mmc (194)", "a, b and c in r²SCAN, Å": [2.705, 2.705, 4.264]}, "jump": {"sites": "from the Ru site to another", "length, Å": 2.64, "in units of a, b and c": [0.33, 0.67, 0.5], "its path, in r²SCAN": "With its copies this jump leads through the whole crystal."}, "result": {"about": "K is the current's work over the whole jump, divided by the jump's length, the charge e and the current density. It's negative where the atom is pushed along the electrons' flow, towards the anode, and K over the metal's resistivity is the wind's part of this jump's effective charge Z*. The field's direct force isn't in it. An element's measured Z* combines all the jumps that carry it through the crystal, and a solute's also has the flow of vacancies around it.", "the wind's coefficient K, in µΩ·cm, for a current along the jump": {"r²SCAN": 53, "PBEsol": 53, "RPBE": 57, "LAK": 56}, "K with the Fermi level 0.05 eV lower and higher, in r²SCAN": [62, 43], "direction": "As calculated, with the current along the jump, the wind pushes it against the electrons' flow in each method, and their range is 7% of their mean. K's real sign may be the opposite, since this method often had the wrong sign against the few, uncertain measurements in transition metals.", "K for other currents, over the jump's length in their direction, in r²SCAN": {"along c": 64, "across c": 31}, "the size of its mean force at 10 MA/cm², in r²SCAN, eV/µm": 0.053, "the highest energy over the start, with no current, eV": {"r²SCAN": 2.3, "PBEsol": 2.39, "RPBE": 2.11}, "rates": {"about": "The common logarithm of (kT/h) exp(−E/kT), per second, for this jump once the vacancy is there, with the highest energy as E. The prefactor is assumed, so it may be a power of ten or two off. In our tests, larger cells changed such barriers by up to 7%, or by up to about 2.5 powers of ten at 105 °C.", "105 °C": {"r²SCAN": -17.8, "PBEsol": -19.0, "RPBE": -15.2}, "400 °C": {"r²SCAN": -4.1, "PBEsol": -4.7, "RPBE": -2.7}}}, "along the path, in r²SCAN": {"the atom's progress along the jump at each image, Å": [0.04, 0.33, 0.65, 0.98, 1.32, 1.66, 2.0, 2.31, 2.61], "energy at each image, eV": [0.0, 0.32, 1.08, 1.91, 2.3, 1.91, 1.08, 0.32, 0.0], "K in each stretch between images, µΩ·cm": [-75, 33, 134, 106, 106, 134, 33, -75], "its nearest atoms in r²SCAN, Å": {"at the start": ["3 Ru at 2.64", "2 Ru at 2.66", "2 Ru at 2.67", "2 Ru at 2.70", "2 Ru at 2.74"], "at the top": ["4 Ru at 2.48", "4 Ru at 2.95"]}, "the whole defect's resistivity, µΩ·cm per at.%": {"by our script, with Ziman's formula, along the jump": {"at the start": 6.99, "at the middle image": 13.8}, "at the start, as a mean over directions": {"by that formula": 7.35, "by the program's own solver, in r²SCAN": 7.11}}}, "series": ["The electrons' wind on dissolved Rh in conductors for wiring", "The electrons' wind on atoms that jump 2.64 Å into a vacancy of Ru"], "structures, in r²SCAN": {"crystal": {"primitive vectors, Å": [[2.7045, 0.0, 0.0], [-1.3523, 2.3422, 0.0], [0.0, 0.0, 4.2635]], "atoms, Å": ["Ru 0 1.5615 1.0659", "Ru 1.3523 0.7807 3.1976"], "supercell, in primitive vectors": [[2, 4, 0], [-4, -2, 0], [0, 0, 3]]}, "the jump's two sites, Å": [[0.0, 1.5615, 1.0659], [0.0, 3.1229, 3.1976]], "the atom and its nearest at the start, from its first site": ["Rh 0 0.031 0.022", "Ru 0 1.561 -2.132", "Ru -1.352 -0.774 2.146", "Ru 1.352 -0.774 2.145", "Ru 1.322 2.337 0.009", "Ru -1.322 2.337 0.009", "Ru -1.35 -0.78 -2.138", "Ru 1.35 -0.78 -2.138", "Ru -2.7 0.003 0.014", "Ru 2.7 0.003 0.014", "Ru 1.356 -2.348 -0.001", "Ru -1.356 -2.347 -0.001", "Ru 2.689 1.561 2.132", "Ru -2.69 1.561 2.132", "Ru 2.699 1.562 -2.121", "Ru -2.699 1.562 -2.121", "Ru 0 -3.122 2.133", "Ru 0 -3.125 -2.125", "Ru 0 0.039 4.256", "Ru 0 0.001 -4.265"], "the atom and its nearest at the top, from its first site": ["Rh 0 0.781 1.066", "Ru 1.426 2.444 -0.088", "Ru -1.426 -0.883 2.22", "Ru 1.426 -0.883 2.22", "Ru -1.426 2.444 -0.088", "Ru 2.645 1.541 2.122", "Ru -2.645 0.021 0.01", "Ru -2.646 1.541 2.122", "Ru 2.645 0.021 0.01", "Ru 0 0.02 4.224", "Ru 0 1.541 -2.092", "Ru 1.351 -2.335 0", "Ru -1.351 3.897 2.132", "Ru 1.351 3.897 2.132", "Ru -1.351 -2.335 0", "Ru -1.321 -0.758 -2.13", "Ru 1.321 -0.758 -2.13", "Ru 1.321 2.319 4.261", "Ru -1.321 2.319 4.261", "Ru 0 4.69 0.006", "Ru 0 -3.129 2.126"]}, "run_times": ["r²SCAN relaxation of the perfect crystal (2 atoms): 9 s on 8 vCPUs (AMD EPYC).", "r²SCAN relaxations and nudged elastic band in the DFT code (71 atoms): 4,578 s on 16 vCPUs (AMD EPYC).", "r²SCAN single points along a jump, with their models in local orbitals, in the DFT code (71 atoms): 5,103 s on 16 vCPUs (Intel Xeon).", "PBEsol stresses of the perfect crystal, for its volume, in the DFT code (2 atoms): 14 s on 8 vCPUs (AMD EPYC).", "PBEsol single points along a jump, with their models in local orbitals, in the DFT code (71 atoms): 2,937 s on 16 vCPUs (Intel Xeon).", "RPBE stresses of the perfect crystal, for its volume, in the DFT code (2 atoms): 15 s on 8 vCPUs (AMD EPYC).", "RPBE single points along a jump, with their models in local orbitals, in the DFT code (71 atoms): 2,162 s on 16 vCPUs (Intel Xeon 6975P-C).", "LAK stresses of the perfect crystal, for its volume, in the DFT code (2 atoms): 19 s on 8 vCPUs (AMD EPYC).", "LAK single points along a jump, with their models in local orbitals, in the DFT code (71 atoms): 1,945 s on 16 vCPUs (AMD EPYC).", "r²SCAN residual resistivity in the DFT code (71 atoms): 470 s on 16 vCPUs (AMD EPYC)."]}